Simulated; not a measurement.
{"formula": "CoSb2O6", "space_group": "P4_2/mnm", "property": "sound speeds, the Debye temperature, and rough estimates of the thermal conductivity", "method": {"name": "Christoffel's equation for sound, starting from the crystal as relaxed in RPBE", "program": "dft", "run_in": "RPBE", "by_quantity": ["Debye temperature, longitudinal speed of sound, transverse speed of sound: RPBE, from the elastic constants"], "in_general": "The elastic constants, from strained cells in the ground state's own method, give the speeds and the Debye temperature. Cahill's model gives the conductivity of a glass, and Slack's formula a rough one for the crystal, with no scattering calculated and the anharmonicity guessed from Poisson's ratio. In our test on 51 measured crystals, with r²SCAN's elastic constants, Slack's was typically off by a factor of 2.6, either way. The ground state's own program gives the stresses. Our own scripts fit the elastic constants to them, and apply the published formulas.", "caveats": ["The ground state's runs didn't search the filling of the open d or f shell, so a state of lower energy, perhaps with a gap, may have been missed."]}, "values": {"longitudinal_sound_speed_of_a_polycrystal_in_km/s": 6.49, "shear_sound_speed_of_a_polycrystal_in_km/s": 3.61, "Debye_mean_of_the_sound_speeds_in_km/s": 3.95, "highest_sound_speed_in_any_direction_in_km/s": 7.37, "lowest_sound_speed_in_any_direction_in_km/s": 2.59, "acoustic_impedance_of_a_polycrystal_in_MRayl": 39.6, "Debye_temperature_from_the_elastic_constants_in_K": 513, "least_lattice_thermal_conductivity_at_300_K_by_Cahill's_model_in_W/(m_K)": 1.2, "lattice_thermal_conductivity_at_300_K_by_Slack's_formula_in_W/(m_K)": null}, "structure": {"cell": {"a": 4.776, "c": 9.512}, "sites": [["Co", "2a", 0, 0, 0], ["Sb", "4e", 0, 0, 0.3321], ["O", "4f", 0.3085, 0.3085, 0], ["O", "8j", 0.304, 0.304, 0.3296]], "relaxed_in": "RPBE", "starting_structure": "a measured one from the Crystallography Open Database"}, "notes_on_the_results": {"notes": ["Sound, from the elastic constants by the DFT code's RPBE: in a polycrystal 6.49 km/s lengthwise and 3.61 in shear, from a bulk modulus of 151 GPa, a shear modulus of 79.5 GPa and a density of 6.10 g/cm³. Its acoustic impedance is 39.6 MRayl.", "The three waves' speeds in km/s are 5.68, 4.89 and 3.55 along a; 7.37, 3.55 and 3.55 along c. Over all directions they range from 2.59 to 7.37.", "Debye temperature: 513 K, from a mean speed of 3.95 km/s, which is over the single crystal's directions and weights the slowest waves most.", "Cahill's model gives 1.20 W/(m K) at 300 K for the conductivity that its lattice would have as a glass, which is roughly the least that it could have.", "In RPBE it is a metal, whose electrons carry and scatter heat, so Slack's estimate is left out."]}, "run_times": {"this_calculation": ["RPBE relaxation in a fixed cell for the elastic constants, 7 runs (36 atoms, 396 k-points, spin-polarised): from 11 min (5 steps) to 47 min (6 steps) on 16 vCPUs, summing to 2.7 h."]}}